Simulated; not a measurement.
{"material": "amorphous Si₁O₀.₈N₀.₈ on SiGe₃", "family": "amorphous insulators on silicon, germanium and other cubic channels", "design": {"channel": "SiGe3", "host": "Si", "guest": null, "share": 0.4, "nitrogen": 0.5}, "what": "band alignment of amorphous Si₁O₀.₈N₀.₈ and SiGe₃(001), as the mean of 10 stacks", "method": "A stack is periodic, with two abrupt interfaces on SiGe₃(001), and has no native oxide, interlayer, hydrogen or fixed charge. The insulator has just enough extra anions to take the electrons of the faces' cut bonds. The channel is an unstrained, ordered cell of eight atoms, and not a random alloy. The insulator was melted and quenched between the faces by the learned potential PET-MAD, with every mass set to 25 u, under restraints that keep the channel whole, its back bonds free of anions, the anions apart and the film unpolarised. Then r²SCAN relaxed it for up to about eight steps at one k-point, with the channel's inner planes held, and lined up the two sides by the potentials at their atoms. The insulator's edges are medians over 5 cells of the glass alone, which PET-MAD quenched and r²SCAN relaxed. They are from PBE0 with 1/ε∞ of exact exchange, in one snapshot of PET-MAD's zero-point and 300 K vibrations. The channel's edges are HSE06's at r²SCAN's lattice, with the valence edge raised as spin–orbit coupling raises r²SCAN's. The code is our DFT code, but for the channel's lattice and spin–orbit shift and the glass's ε∞, which are VASP's. The optical permittivity is from r²SCAN in VASP.", "check_against_measurements": {"summary": "This method failed its check, against internal photoemission from one group on 12 channels and photoemission from seven groups on silicon. Between channels, a change in the insulator's conduction edge over the channel's valence edge was 0.68 eV off (root mean square), where 0.5 was allowed and predicting no change gives 0.70. A change of insulator was 0.69 eV off for electrons, against 0.64, and 0.87 for holes, against 0.92. Without silica, both were about twice as far off as predicting no change. Against internal photoemission, the conduction edges of insulators other than silica lay 0.5 eV too low on silicon, on average, and 0.5 eV too high on germanium. Barriers for holes were 0.7 eV too high on average, and Al₂O₃'s and HfO₂'s on silicon 0.9 to 2.3 eV too high. Nine of the alloy channels weren't compared, SiGe among them. The channel's gap, which the barrier for electrons subtracts, is unchecked, as are the density, the permittivity and the bonds.", "properties": {}}, "caveats": ["The potential feels no long-range field, and it sets where the ions near the interface end up, and so the interface's dipole. Melting eight pairs again in r²SCAN moved their mean barriers by up to 0.7 eV, and the standard errors leave that out.", "A stack has a gap if r²SCAN gives it over 0.3 eV at its one k-point. The others are averaged in, and the mean is unsound if they are the majority.", "By our own rule, a cell is partly crystallised if its cations' strongest Bragg peak is over half a perfect crystal's. Glassy ones have 0.15 to 0.4 of it, and some lie between.", "The hybrid's gaps of these glasses can miss those of real films by about 2 eV either way. Silica's is 9.9 eV against a measured 8.9 (Afanas'ev and Stesmans, 2000)."], "percent_of_stacks_with_a_gap": 10.0, "channel_gap_ev": 0.817, "values": {"electron_barrier_ev": null, "hole_barrier_ev": null, "insulator_gap_ev": 6.428, "density_g_cm3": 2.489, "optical_permittivity": 2.884}, "standard_errors_of_sampling": {"electron_barrier_ev": 0.151, "hole_barrier_ev": 0.176, "insulator_gap_ev": 0.047, "density_g_cm3": 0.036, "optical_permittivity": 0.039}, "standard_deviation_between_stacks_ev": 0.39, "with_the_glass_edges_from": {"r2scan": {"electron_barrier_ev": null, "hole_barrier_ev": null}, "hse06": {"electron_barrier_ev": null, "hole_barrier_ev": null}, "dielectric_dependent_pbe0_at_rest": {"electron_barrier_ev": null, "hole_barrier_ev": null}}, "partly_crystallised_but_counted_with_the_rest": {"stacks": "0 of 10", "cells_of_the_glass": "0 of 5"}, "definitions": "The barrier for holes is the channel's valence edge less the insulator's, and that for electrons is the insulator's conduction edge less the channel's. By our own rule, the glass's valence edge passes over one filled level for every 20 anions, which in oxides usually puts it 0.2 to 0.7 eV under the highest, and with nitrogen can put it further. Its conduction edge passes over up to as many empty levels that are spread over fewer than ten atoms.", "notes_on_the_results": {"why_null": "Most of this design's stacks have no gap, so charge can cross their interfaces and pin the line-up. The mean barriers are left null, as are those of each stack with no gap."}, "run_times": ["r²SCAN and HSE06 on the channel's crystal in our DFT code (8 atoms): 227 s on 16 vCPUs (AMD EPYC).", "melt, quench and vibrations of the glass with PET-MAD, 6 runs (125 atoms): 1,807 to 3,124 s each on 4 vCPUs (AMD EPYC).", "r²SCAN relaxation of the glass in our DFT code, 5 runs (125 atoms): 89 to 434 s each on 16 vCPUs (AMD EPYC).", "levels of the glass in our DFT code, once with HSE06 and twice with dielectric-dependent PBE0, 5 runs (125 atoms): 281 to 481 s each on 16 vCPUs (AMD EPYC, Intel Xeon).", "r²SCAN relaxation of the glass in our DFT code, with no result: 279 s on 16 vCPUs (AMD EPYC).", "melt and quench of the insulator on the channel with PET-MAD, 10 runs (249 atoms): 1,032 to 2,041 s each on 16 vCPUs (AMD EPYC).", "r²SCAN relaxation of the stack in our DFT code, 10 runs (249 atoms): 217 to 442 s each on 16 vCPUs (AMD EPYC, Intel Xeon)."]}